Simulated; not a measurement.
{"formula": "NdRhIn5", "space_group": "P4/mmm", "property": "electric field gradients and quadrupole couplings", "method": {"name": "r²SCAN", "program": "our DFT code", "known_error": "In our tests on 74 crystals, 83 quadrupole couplings of various elements lay typically 10% from the measured ones, and within 25% four times in five, though small ones can be far off."}, "notes": ["The gradients are for atoms at rest. Vzz is the tensor's principal value of largest size. A coupling is the size of eQVzz/h, for the isotope's tabulated quadrupole moment Q (Stone, IAEA, INDC(NDS)-0833, 2021). A site's number counts its element's sites in the structure's order.", "Spin–orbit coupling is left out, which can move the gradients at and beside In. In our tests it moved some heavy elements' by next to nothing, and Bi's in Bi₂Se₃ by over half.", "In our tests on five metals of lanthanides with 4f in the core, each relaxed in both codes, our DFT code's and VASP's gradients at atoms other than the lanthanide and Pt differed by up to a quarter, and small ones and their asymmetries by more.", "Any hyperfine field from the 4f moments of Nd is left out.", "The remaining notes are on the crystal's structure and ground state.", "Nd is calculated as trivalent, with its 4f electrons held in the core, so their moment and levels are left out. Its PAW file is pslibrary's, regenerated with an added f projector that was set by agreement with VASP."], "caution": "Some of these results are doubtful; see the notes after them.", "values": {"sites": {"Nd": {"Vzz_1e21_V_per_m2": null}, "Rh": {"Vzz_1e21_V_per_m2": null}, "In1": {"Vzz_1e21_V_per_m2": 8.05, "asymmetry": 0.0, "Vzz_axis": "along c", "isotope": "115In", "quadrupole_coupling_size_MHz": 150, "highest_NQR_line_MHz": 25.1}, "In2": {"Vzz_1e21_V_per_m2": 20.4, "asymmetry": 0.44, "Vzz_axis": "at right angles to c", "isotope": "115In", "quadrupole_coupling_size_MHz": 381, "highest_NQR_line_MHz": 62.5}}}, "structure": {"cell": {"a": 4.659, "c": 7.569}, "sites": [["Nd", "1a", 0, 0, 0], ["Rh", "1b", 0, 0, 0.5], ["In", "1c", 0.5, 0.5, 0], ["In", "4i", 0, 0.5, 0.3057]], "relaxed_in": "r²SCAN", "starting_structure": "a calculated one from the Materials Project"}, "ground_state": {"method": "r²SCAN", "program": "our DFT code", "energy_above_hull_meV_per_atom": 0, "magnetic_order_without_4f_moments": "none"}, "notes_on_the_results": {"notes": ["In 10²¹ V/m², Vzz comes out as −0.83 (asymmetry 0.00) at Nd. That isn't given as a value, since the 4f electrons are frozen as a round shell, which leaves out their own gradient.", "In 10²¹ V/m², Vzz comes out as −0.39 (asymmetry 0.00) at Rh. That isn't given as a value, since it changes much with the k-points.", "By Löwdin's projections, In1's p orbital along the axis of Vzz holds 0.63 electrons, and the two across it 0.71 each on average; In2's p orbital along the axis of Vzz holds 0.50 electrons, and the two across it 0.73 each on average. These counts move charge from anions to cations, so they compare only between sites with like neighbours, and to about 0.03 electron. In our tests such counts followed large changes of a gradient, but not always those of about 10%."]}, "run_times": {"this_property": ["Our DFT code, r²SCAN single point with electric field gradients (7 atoms, 2,366 k-points): 16 s on 16 vCPUs (AMD EPYC).", "Our DFT code, r²SCAN single point with electric field gradients (7 atoms, 1,210 k-points): 24 s on 4 vCPUs (AMD EPYC).", "Our DFT code, r²SCAN single point (7 atoms, 512 k-points): 24 s on 4 vCPUs (AMD EPYC).", "Together these used 7.5 vCPU-minutes."]}}